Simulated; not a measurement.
{"property": "formation energy and charge levels of a defect in a 2D semiconductor or insulator", "host": "monolayer MoSe₂ (2H)", "formula": "MoSe2", "defect": "Na on a site of Mo", "symbol": "Na_Mo", "series": ["Atoms on a site of Mo, in monolayer MoSe₂, with what is put in changing", "Monolayers with Na on the site of a cation, with the host changing"], "method": "Plane-wave PAW DFT in our DFT code, on a free-standing monolayer that repeats only in its plane, with no symmetry and no vibrations. r²SCAN+rVV10 made 67 rough relaxations in a cell of 48 sites at one k-point, from different sites, remade bonds, random moves and net spins, and from the lowest neutral shapes among 120 relaxations in a learned potential. The search had no starts from the learned potential PET-MAD. In 3,051 other cases its starts gave a neutral form over 0.1 eV (4% of a typical gap) below the other first starts' in 1.0%, and such a form of another defect in 2.4%. That test covered only neutral states. r²SCAN+rVV10 relaxed the lowest few at each charge in the main cell of 108 sites at Γ, and HSE06, which has no dispersion here, relaxed the lowest few of those, and each charge's shape at the next. r²SCAN+rVV10 also tried HSE06's lowest. rev-vdW-DF2 relaxed only r²SCAN+rVV10's lowest, or failing that HSE06's. Each of these three functionals has its own lattice, which is held. Forces were brought under 0.025 eV/Å. The charges from −2 to +2 were tried. The screened hybrid is a single point on HSE06's structure. It is r²SCAN with a share of exact exchange that follows the sheet's calculated screening, from 6% at short range to 100% at long range. Spin–orbit coupling is only in the values that name it, which are single points with any moment along the normal. Each listed charge's lowest state in the main cell was tested by our DFT code's search for lower electronic states. A charged cell is corrected to a lone defect by our own form of the dielectric-slab correction (after Komsa and others, Phys. Rev. X 4, 031044), with r²SCAN+rVV10's static polarisabilities and the far atoms' potentials.", "lab_check_and_known_error": "This kind missed its lab check for levels, sites and ionisation energies, and passed it for the type of doping. The levels were measured by tunnelling in Mo and W dichalcogenides on substrates, while these sheets are free, and are themselves uncertain by 0.1 to 0.35 eV. With spin–orbit shifts added, HSE06's one-electron levels missed 21 measured depths by 0.30 eV on average (14% of the gap, against a mark of 10%), mostly by being shallower, and ordered 87% of clearly different pairs rightly. Its charge transition levels missed 12 by 0.29 eV (15%), the screened hybrid's by 0.27 (14%), and both ordered only 55% rightly. HSE06 had the measured type of doping in 24 of 26 cases, and the site, shape or spin in 10 of 14, some of them measured on thicker crystals, and two hosts' ionisation energies missed by 3% on average. Before doubtful measurements were set aside those were 25 of 29, 10 of 15 and, for three hosts, 6%. No formation energy was checked against a measurement. In r²SCAN+rVV10, and mostly in Mo and W dichalcogenides, a cell about twice as large moved formation energies and levels by 0.02 eV on average (under 1% of the mean energy or gap), though a shallow carrier's can move by 0.2. In that functional VASP repeated 49 formation energies to 0.02 eV on average (0.7% of their mean size), and 99 levels to under 0.01 eV (0.3% of the gap). In 59 cases from across this kind, a search with three times the starts found an HSE06 state that was over 0.1 eV lower (4% of a typical gap) at 10 of 195 charges, by up to 0.85 eV, though at none in a Mo or W dichalcogenide.", "definitions": "A defect counts as named while its guests stay near their sites and no other atom leaves its own by most of a bond. Other defects of the same atoms, such as swaps, weren't searched in full. Charge transition levels are thermodynamic, between the lowest shapes and spins found at each charge, and include the weakly screened energy of charging a sheet in vacuum. Of the band gaps, only the screened hybrid's and G₀W₀'s have that energy too, so a level just beyond another method's edge (a negative depth) can be inside a free sheet's gap. The screened hybrid's depths can be a few tenths of an eV too large, as its gap is mostly wider than G₀W₀'s and lacks spin–orbit coupling. A substrate or a dielectric would narrow the gap, and make donors and acceptors shallower. A carrier spreads over the cell if its mean weight on the outer half of the atoms is over 60% of that on all. A charge that is only such a carrier isn't counted, and a method that doesn't hold a charge has no value for its levels. A defect that is positive at mid-gap acts as a donor, and one that is negative as an acceptor, while a neutral one may still be a deep trap. There two charges are given where a level lies within 0.1 eV, and a neutral defect's spread carrier counts as given up. The screening length is 2π times the in-plane polarisability. One-electron levels are Kohn–Sham eigenvalues above that method's valence band, aligned by the far atoms with no charge correction. They're among the ten bands on either side of the last filled one, less those that spread over the cell. Without spin or spin–orbit coupling each holds two electrons. HSE06's solid reservoirs have r²SCAN+rVV10's cells, which are scaled to its own minimum unless they hold layers, chains or molecules. In a limit that is rich in one of the host's elements, the monolayer sets the other's, and no further compound is considered. A method in which the monolayer is unstable against its elements has no such limits. Heights count from the bent sheet, and nearest atoms are in Å from the defect's middle, with z along the normal. Moments are Hirshfeld's. A small v is a vacancy.", "notes": ["Na_Mo(-1) has another spin within 0.05 eV in HSE06, so its spin is undecided.", "Na_Mo(-2) is counted, in r²SCAN+rVV10 and the runs that start from it, with a net spin of 1 μB.", "Na_Mo(-2) has another spin within 0.05 eV in HSE06, so its spin is undecided.", "In r²SCAN+rVV10 the level to the charge +2 lies well inside the valence band, and isn't listed.", "In HSE06 the charge +1 is stable over less than 0.15 eV, which is within the method's error.", "In HSE06 the charge -2 is stable over less than 0.15 eV, which is within the method's error."], "host_values": {"lattice_constants_Å": {"HSE06": [3.281], "r²SCAN+rVV10": [3.304], "rev-vdW-DF2": [3.304]}, "bonds_in_HSE06_Å": {"Mo–Se": [2.51]}, "band_gap_eV": {"HSE06": 1.98, "screened hybrid": 2.44, "r²SCAN+rVV10": 1.57, "rev-vdW-DF2": 1.49, "r²SCAN+rVV10 with spin–orbit coupling": 1.46, "G₀W₀ from r²SCAN, on HSE06's structure": 2.18}, "valence_band_from_the_vacuum_eV": {"HSE06": -5.72, "screened hybrid": -5.99, "r²SCAN+rVV10": -5.58, "rev-vdW-DF2": -5.53, "r²SCAN+rVV10 with spin–orbit coupling": -5.48}, "static_screening_length_in_r²SCAN+rVV10_Å": 49.5, "carriers_trapped_by_the_perfect_sheet": {"about": "In the same cells and methods, the sheet with no defect was searched for a pair of holes or of electrons that traps itself, from joined atoms and broken bonds, and in HSE06 for a single carrier, from a few distortions. A positive depth means that they are lower trapped than in the band, and a negative one that the state is metastable. No barrier to trapping was calculated, and none of this was checked against a measurement.", "states": [{"carriers": "an electron", "structure_in_HSE06": "No bond is made or broken. The largest moment is 0.53 μB, on Mo.", "transition": "(0/-1)", "below_the_conduction_band_eV": {"HSE06": -0.29, "screened hybrid": -0.07}}]}, "formation_energy_eV_per_formula_unit": {"HSE06": -2.31, "r²SCAN+rVV10": -2.05, "rev-vdW-DF2": -1.85}}, "formation_energy_when_neutral_eV": {"from bcc Na and bcc Mo": {"HSE06": 5.23, "r²SCAN+rVV10": 4.47, "rev-vdW-DF2": 4.45}, "on the two limits": "They are lower bounds, since a guest's own compounds with the host's elements may form first, which can raise them by several eV.", "Mo-rich, with Na from bcc Na": {"HSE06": 5.23, "r²SCAN+rVV10": 4.47, "rev-vdW-DF2": 4.45}, "Se-rich, with Na from bcc Na": {"HSE06": 2.92, "r²SCAN+rVV10": 2.42, "rev-vdW-DF2": 2.6}}, "charge_with_the_Fermi_level_at_mid_gap": {"HSE06": "0 or -1", "screened hybrid": "0 or -1", "r²SCAN+rVV10": "0 or -1", "rev-vdW-DF2": "0 or -1"}, "charges_stable_within_the_gap": {"HSE06": [1, 0, -1, -2], "screened hybrid": [1, 0, -1, -2]}, "charge_transition_levels": [{"transition": "(+1/0)", "from_the_vacuum_eV": {"HSE06": -5.59, "screened hybrid": -5.59, "r²SCAN+rVV10": -5.58, "rev-vdW-DF2": -5.53, "r²SCAN+rVV10 with spin–orbit coupling": -5.57}, "above_the_valence_band_eV": {"HSE06": 0.13, "screened hybrid": 0.4, "r²SCAN+rVV10": 0.0, "rev-vdW-DF2": 0.0, "r²SCAN+rVV10 with spin–orbit coupling": -0.09}, "below_the_conduction_band_eV": {"HSE06": 1.84, "screened hybrid": 2.04, "r²SCAN+rVV10": 1.57, "rev-vdW-DF2": 1.49, "r²SCAN+rVV10 with spin–orbit coupling": 1.55}}, {"transition": "(0/-1)", "from_the_vacuum_eV": {"HSE06": -4.77, "screened hybrid": -4.77, "r²SCAN+rVV10": -4.8, "rev-vdW-DF2": -4.75, "r²SCAN+rVV10 with spin–orbit coupling": -4.79}, "above_the_valence_band_eV": {"HSE06": 0.95, "screened hybrid": 1.21, "r²SCAN+rVV10": 0.78, "rev-vdW-DF2": 0.78, "r²SCAN+rVV10 with spin–orbit coupling": 0.69}, "below_the_conduction_band_eV": {"HSE06": 1.03, "screened hybrid": 1.22, "r²SCAN+rVV10": 0.79, "rev-vdW-DF2": 0.71, "r²SCAN+rVV10 with spin–orbit coupling": 0.77}}, {"transition": "(-1/-2)", "caution": "Some of these results are doubtful; see the notes after them.", "from_the_vacuum_eV": {"HSE06": -3.89, "screened hybrid": -3.9, "r²SCAN+rVV10": -3.88, "rev-vdW-DF2": -3.89, "r²SCAN+rVV10 with spin–orbit coupling": -3.88}, "above_the_valence_band_eV": {"HSE06": 1.83, "screened hybrid": 2.08, "r²SCAN+rVV10": 1.7, "rev-vdW-DF2": 1.65, "r²SCAN+rVV10 with spin–orbit coupling": 1.6}, "below_the_conduction_band_eV": {"HSE06": 0.15, "screened hybrid": 0.35, "r²SCAN+rVV10": -0.13, "rev-vdW-DF2": -0.15, "r²SCAN+rVV10 with spin–orbit coupling": -0.14}, "notes_on_the_results": {"caution": ["At the charge -2, r²SCAN+rVV10 has another shape or spin than HSE06, and rev-vdW-DF2 starts from that."]}}], "agreement_of_the_methods": "HSE06, r²SCAN+rVV10 and rev-vdW-DF2 agree on the sign of the formation energy from the elements, and span 0.78 eV, or 15% of the largest. HSE06, screened hybrid, r²SCAN+rVV10 and rev-vdW-DF2 agree on its charge at mid-gap, though a level lies close to there. From the vacuum, the 4 functionals' (+1/0) levels span 0.06 eV, or 3% of HSE06's gap. From the vacuum, the 4 functionals' (0/-1) levels span 0.05 eV, or 3% of HSE06's gap. From the vacuum, the 4 functionals' (-1/-2) levels span 0.02 eV, or 1% of HSE06's gap.", "states": [{"charge": 1, "method": "HSE06", "net_spin_μB": 0, "structure": "One Na lies on a site of Mo, with 6 Se at 2.73 Å and 6 Mo at 3.39 Å.", "Bader_charges_e": ["Na +0.80"], "one_electron_levels_in_the_gap_eV": {"HSE06": ["0.71 (×2): up, empty, 65% on Mo, 33% on Se", "1.13: up, empty, 59% on Mo, 38% on Se", "1.89: up, empty, 77% on Mo, 23% on Se", "0.71 (×2): down, empty, 65% on Mo, 33% on Se", "1.13: down, empty, 59% on Mo, 38% on Se", "1.89: down, empty, 77% on Mo, 23% on Se"], "r²SCAN+rVV10 with spin–orbit coupling": ["0.27 (×2): empty", "0.33 (×2): empty", "0.62 (×2): empty", "1.35 (×2): empty"]}, "charge_correction_eV": 0.67, "nearest_atoms": ["Na 0.00 0.00 0.00", "Se 0.00 2.14 1.69", "Se 1.85 -1.07 -1.70", "Se -1.85 -1.06 1.70", "Se -1.85 -1.07 -1.70", "Se 1.85 -1.06 1.70", "Se 0.00 2.13 -1.70", "Mo -3.39 -0.07 0.00", "Mo -1.76 -2.89 0.00", "Mo 1.76 -2.89 0.00", "Mo 3.39 -0.07 0.00", "Mo -1.63 2.97 -0.01", "Mo 1.63 2.97 0.00"], "next_states_found": [{"higher_by_eV": {"HSE06": 0.26}, "net_spin_μB": 2, "structure": "One Na lies 0.12 Å sideways from a site of Mo, with 6 Se at 2.71 Å and 6 Mo at 3.32 (×2), 3.34 (×2) and 3.51 (×2) Å."}]}, {"charge": 0, "method": "HSE06", "net_spin_μB": 1, "structure": "One Na lies on a site of Mo, with 6 Se at 2.71 (×4) and 2.74 (×2) Å and 6 Mo at 3.37 (×2) and 3.40 (×4) Å.", "largest_moments_μB": ["Mo 0.38", "Mo 0.37", "Mo 0.14", "Mo 0.13"], "Bader_charges_e": ["Na +0.80"], "one_electron_levels_in_the_gap_eV": {"HSE06": ["0.03: up, filled, 85% on Se, 12% on Mo", "0.22: up, filled, 65% on Mo, 34% on Se", "0.87: up, empty, 62% on Mo, 36% on Se", "1.08: up, empty, 58% on Mo, 39% on Se", "1.82: up, empty, 75% on Mo, 25% on Se", "0.00: down, filled, 85% on Se, 12% on Mo", "0.90: down, empty, 64% on Mo, 34% on Se", "1.04: down, empty, 66% on Mo, 32% on Se", "1.44: down, empty, 62% on Mo, 35% on Se"], "r²SCAN+rVV10 with spin–orbit coupling": ["0.17: filled", "0.43: empty", "0.47: empty", "0.58: empty", "0.62: empty", "0.87: empty", "1.33: empty"]}, "nearest_atoms": ["Na 0.00 0.00 0.00", "Se 0.02 2.12 1.69", "Se 0.02 2.12 -1.70", "Se 1.84 -1.04 1.70", "Se 1.84 -1.04 -1.70", "Se -1.86 -1.07 -1.70", "Se -1.85 -1.07 1.70", "Mo -1.58 2.97 0.00", "Mo 1.79 -2.85 0.00", "Mo 3.40 -0.02 0.00", "Mo 1.68 2.95 0.00", "Mo -1.76 -2.89 0.00", "Mo -3.38 -0.08 0.00"], "next_states_found": [{"higher_by_eV": {"HSE06": 0.25}, "net_spin_μB": 3, "structure": "One Na lies 0.10 Å sideways from a site of Mo, with 6 Se at 2.69 (×4) and 2.71 (×2) Å and 6 Mo at 3.28 (×2), 3.42 (×2) and 3.46 (×2) Å."}]}, {"charge": -1, "method": "HSE06", "net_spin_μB": 2, "structure": "One Na lies on a site of Mo, with 6 Se at 2.72 Å and 6 Mo at 3.37 (×2), 3.39 (×2) and 3.41 (×2) Å.", "largest_moments_μB": ["Mo 0.51", "Mo 0.50", "Mo 0.30", "Mo 0.30", "Mo 0.14", "Mo 0.14", "Se 0.06"], "Bader_charges_e": ["Na +0.81"], "one_electron_levels_in_the_gap_eV": {"HSE06": ["0.11 (×2): up, filled, 85% on Se, 12% on Mo", "0.35: up, filled, 62% on Mo, 36% on Se", "0.41: up, filled, 60% on Mo, 37% on Se", "1.10: up, empty, 58% on Mo, 39% on Se", "1.74: up, empty, 73% on Mo, 26% on Se", "0.11: down, filled, 85% on Se, 12% on Mo", "0.20: down, filled, 85% on Se, 12% on Mo", "1.23: down, empty, 63% on Mo, 35% on Se", "1.29: down, empty, 68% on Mo, 30% on Se", "1.71: down, empty, 63% on Mo, 34% on Se"], "r²SCAN+rVV10 with spin–orbit coupling": ["0.06 (×2): filled", "0.09 (×2): filled", "0.30: filled", "0.36: filled", "0.66: empty", "0.76: empty", "0.80: empty", "1.11: empty", "1.30: empty"]}, "charge_correction_eV": 0.75, "nearest_atoms": ["Na 0.00 0.00 -0.01", "Se 1.82 -1.05 1.71", "Se 1.82 -1.05 -1.72", "Se 0.00 2.13 1.69", "Se -1.85 -1.06 1.69", "Se -1.85 -1.07 -1.70", "Se 0.00 2.14 -1.70", "Mo 1.73 -2.89 0.00", "Mo 3.37 -0.05 0.00", "Mo -1.60 2.99 0.00", "Mo -3.39 -0.11 0.00", "Mo 1.65 2.98 0.00", "Mo -1.76 -2.92 0.00"], "next_states_found": [{"higher_by_eV": {"HSE06": 0.0}, "net_spin_μB": 0, "structure": "One Na lies on a site of Mo, with 6 Se at 2.72 Å and 6 Mo at 3.38 (×4) and 3.40 (×2) Å. Its moments are opposed (a broken-symmetry state), so this isn't a true gap between multiplets."}, {"higher_by_eV": {"HSE06": 0.31}, "net_spin_μB": 4, "structure": "One Na lies 0.11 Å sideways from a site of Mo, with 6 Se at 2.67 (×2) and 2.70 (×4) Å and 6 Mo at 3.29, 3.31, 3.34, 3.38, 3.49 and 3.51 Å."}]}, {"charge": -2, "method": "HSE06", "net_spin_μB": 3, "structure": "One Na lies on a site of Mo, with 6 Se at 2.71 Å and 6 Mo at 3.38 Å.", "largest_moments_μB": ["Mo 0.45", "Mo 0.45", "Mo 0.45", "Mo 0.45", "Mo 0.45", "Mo 0.45", "Se 0.06"], "Bader_charges_e": ["Na +0.80"], "one_electron_levels_in_the_gap_eV": {"HSE06": ["0.24 (×2): up, filled, 85% on Se, 12% on Mo", "0.45 (×2): up, filled, 59% on Mo, 40% on Se", "0.68: up, filled, 56% on Mo, 41% on Se", "1.74: up, empty, 73% on Mo, 26% on Se", "0.38 (×2): down, filled, 85% on Se, 12% on Mo", "1.55 (×2): down, empty, 65% on Mo, 33% on Se", "1.87: down, empty, 66% on Mo, 32% on Se"], "r²SCAN+rVV10 with spin–orbit coupling": ["0.24 (×2): filled", "0.26 (×2): filled", "0.49: filled", "0.54 (×2): filled", "0.98: empty", "1.04: empty", "1.23: empty"]}, "charge_correction_eV": 2.99, "nearest_atoms": ["Na 0.00 0.00 0.00", "Se -1.81 -1.05 1.71", "Se -1.82 -1.05 -1.71", "Se 0.00 2.10 1.71", "Se 0.00 2.10 -1.71", "Se 1.82 -1.05 1.71", "Se 1.82 -1.05 -1.71", "Mo -1.63 2.96 0.00", "Mo 1.63 2.96 0.00", "Mo -3.38 -0.07 0.00", "Mo 1.75 -2.90 0.00", "Mo 3.38 -0.07 0.00", "Mo -1.75 -2.90 0.00"], "next_states_found": [{"higher_by_eV": {"HSE06": 0.01}, "net_spin_μB": 1, "structure": "One Na lies on a site of Mo, with 6 Se at 2.71 Å and 6 Mo at 3.38 (×3) and 3.40 (×3) Å. Its moments are opposed (a broken-symmetry state), so this isn't a true gap between multiplets."}]}], "run_times": ["r²SCAN+rVV10 single point in our DFT code (48 atoms): 16 s on 4 vCPUs (AMD EPYC).", "r²SCAN+rVV10 rough relaxations of the search, up to eight in turn, in our DFT code, 22 runs (48 atoms): 37 to 2,043 s each on 4 vCPUs (AMD EPYC 9755).", "relaxations with a learned potential, and not DFT (48 atoms): 3 s on one shared H100.", "r²SCAN+rVV10 single point in our DFT code, 6 runs (108 atoms): 37 to 186 s each on 16 vCPUs (AMD EPYC, AMD EPYC 9755).", "r²SCAN+rVV10 relaxation in our DFT code, 13 runs (108 atoms): 104 to 379 s each on 16 vCPUs (AMD EPYC 9755, Intel Xeon 6975P-C).", "HSE06 single point in our DFT code (108 atoms): 18 s on one H200.", "HSE06 relaxation in our DFT code, 14 runs (108 atoms): 13 to 38 s each on one H100.", "HSE06 search for a lower electronic state in our DFT code, 4 runs (108 atoms): 45 to 78 s each on one H100.", "r²SCAN+rVV10 search for a lower electronic state in our DFT code, 5 runs (108 atoms): 490 to 1,919 s each on 16 vCPUs (AMD EPYC 9755, Intel Xeon 6975P-C, Intel Xeon Platinum 8488C).", "screened hybrid single point in our DFT code (108 atoms): 23 s on one H200.", "screened hybrid single point with a search for a lower electronic state in our DFT code, 4 runs (108 atoms): 42 to 120 s each on one H100.", "rev-vdW-DF2 single point in our DFT code (108 atoms): 30 s on 16 vCPUs (AMD EPYC).", "rev-vdW-DF2 relaxation with a search for a lower electronic state in our DFT code, 4 runs (108 atoms): 120 to 651 s each on 16 vCPUs (AMD EPYC 9755).", "r²SCAN+rVV10 spin–orbit single point in our DFT code (108 atoms): 14 s on one H200.", "r²SCAN+rVV10 spin–orbit single point with a search for a lower electronic state in our DFT code, 4 runs (108 atoms): 19 to 45 s each on one H100."]}